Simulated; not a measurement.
{"formula": "CoNi14Pd", "space_group": "Amm2", "property": "magnetic ground state among collinear orders", "method": {"name": "r²SCAN", "program": "dft", "known_error": "On metals of V to Ni other than oxides and halides in our tests, it told rightly whether a magnet has a net moment or is an antiferromagnet in 82 of 96, made strong magnets' net moments 14% too large on average, and gave moments to 13 of 22 that have no magnetic order. Its competing phases and elements may have used any of our builds. Put on one zero, their energies agreed within 0.13 meV per atom in nine of ten, but about one magnetic run in fifty ended in another state."}, "notes": ["The moments are spins alone, and a site's is that within a sphere whose radius is about 0.4 of its atom's shortest bond.", "A label such as Ni1 counts that element's sites, in the structure's order.", "Moments that are too large can reverse the polarisation's sign, as they do in iron.", "r²SCAN puts the magnetic metals Cr, Fe and Co too low in energy beside many of their compounds, so one that has been made can seem unstable, most of all where that element is among its competing phases.", "In our tests r²SCAN made most magnetic metals' net moments too large, a few by over half. A weak moment can be several times too large, and even a large one may not be real."], "caution": "Some of these results are doubtful; see the notes after them.", "values": {"magnetic_order": "ferromagnetic", "kind_of_order_is_decided_in_this_method": true, "net_moment_μB_per_formula_unit": 12.57, "magnetisation_T": 0.84, "site_moments_μB": {"Co": 2.06, "Ni1": 0.81, "Ni2": 0.75, "Ni3": 0.83, "Ni4": 0.83, "Ni5": 0.81, "Ni6": 0.8, "Ni7": 0.82, "Pd": 0.3}, "spin_polarisation_at_fermi_level_percent": -76, "list_of_orders": [{"order": "parallel spins", "energy_meV_per_magnetic_atom": 0}, {"order": "spins opposed in none of the Ni1–Ni4 pairs at 2.44 Å, none of the Ni4–Ni6 pairs at 2.46 Å, none of the Ni6–Ni7 pairs at 2.46 Å and half of the Co–Ni5 pairs at 2.47 Å", "energy_meV_per_magnetic_atom": 22}, {"order": "spins opposed in none of the Ni1–Ni4 pairs at 2.44 Å, none of the Ni4–Ni6 pairs at 2.46 Å, none of the Ni6–Ni7 pairs at 2.46 Å and all of the Co–Ni5 pairs at 2.47 Å", "energy_meV_per_magnetic_atom": 51}, {"order": "spins opposed in all of the Ni1–Ni4 pairs at 2.44 Å, none of the Ni4–Ni6 pairs at 2.46 Å, none of the Ni6–Ni7 pairs at 2.46 Å and all of the Co–Ni5 pairs at 2.47 Å", "energy_meV_per_magnetic_atom": 70}]}, "structure": {"cell": {"a": 8.132, "b": 4.984, "c": 8.603}, "sites": [["Co", "2a", 0, 0, 0], ["Ni", "2b", 0.5, 0, 0.1648], ["Ni", "2b", 0.5, 0, 0.6651], ["Ni", "4c", 0.2488, 0, 0.8323], ["Ni", "4c", 0.2559, 0, 0.3294], ["Ni", "4d", 0, 0.2489, 0.2481], ["Ni", "4e", 0.5, 0.2489, 0.9145], ["Ni", "8f", 0.2545, 0.2455, 0.0825], ["Pd", "2a", 0, 0, 0.4984]], "relaxed_in": "r²SCAN", "starting_structure": "a calculated one from the Alexandria database"}, "ground_state": {"method": "r²SCAN", "program": "dft", "energy_above_hull_meV_per_atom": 44}, "notes_on_the_results": {"notes": ["By their coarse meshes of k-points, the list's energies can be several meV off.", "The polarisation is averaged over about 0.1 eV, and is negative since it favours the minority spin.", "This is the lowest state found from 52 collinear starts. The list's distances and energies, per Co or Ni atom, are from rougher runs with fewer k-points, on the structure relaxed from parallel spins. With the two compared states relaxed and with the full k-points, the best other state lies 21 meV per Co or Ni atom higher. The list leaves out further states, from +61 up."]}}